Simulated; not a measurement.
{"formula": "Ti4ON3", "space_group": "Pm-3m", "property": "electron–phonon coupling and superconductivity", "method": {"name": "Harmonic phonons and their coupling to the electrons by linear response in r²SCAN, without spin–orbit coupling, and then the isotropic Eliashberg equations, with an assumed μ* of 0.13, the conventional value (arXiv:cond-mat/9604124), which we take at the phonons' root mean square energy", "program": "dft", "known_error": "In our tests on 39 superconductors it gave 0.3 to 5.5 times the measured transition temperature, and typically 1.3 times, on 20 its λ was typically 1.5 times the value inferred from experiment, and a few metals that hardly superconduct, or don't, got transitions of up to 12 K."}, "notes": ["The mesh of phonons stands for a supercell 13 Å wide. The electrons' smearing of 0.4 eV, with which the phonons were calculated, can hide a weak charge-density wave.", "Our own script gets the gap at 0 K, which is Δ and not 2Δ, from the isotropic transition by Mitrović's fit, the coherence length from that gap, and the penetration depth from λ and the plasma energy, as means over directions for a crystal without defects."], "structure": {"cell": {"a": 4.238}, "sites": [["Ti", "1a", 0, 0, 0], ["Ti", "3c", 0, 0.5, 0.5], ["O", "1b", 0.5, 0.5, 0.5], ["N", "3d", 0.5, 0, 0]], "relaxed_in": "r²SCAN", "starting_structure": "an ordered model of a disordered alloy, made by putting other elements into a structure from the Materials Project or the Crystallography Open Database and relaxing it with the learned potential PET-OMat"}, "values": {"electron_phonon_coupling_lambda": 1.19, "lambda_by_the_element_that_moves": {"Ti": 0.96, "O": 0.07, "N": 0.16}, "three_lowest_branches_share_of_lambda_percent": 43, "most_strongly_coupled_share_of_the_zone_that_gives_half_of_lambda_percent": 40, "superconducting_temperature_K": 23, "superconducting_temperature_at_other_mu_star_K": {"0.10": 26, "0.16": 19}, "superconducting_temperature_anisotropic_K": 24, "superconducting_temperature_by_mcmillans_formula_K": 23, "superconducting_temperature_by_allen_and_dynes_formula_K": 24, "superconducting_gap_meV": 3.9, "gap_spread_percent": 46, "london_penetration_depth_nm": 38, "coherence_length_nm": 16, "sommerfeld_coefficient_with_phonon_enhancement_mJ_per_K2_per_mol_of_formula_units": 19, "states_of_both_spins_at_fermi_level_per_eV_per_atom": 0.47, "plasma_energy_eV": 7.7, "root_mean_square_fermi_speed_1e6_m_per_s": 0.67, "coupling_weighted_logarithmic_mean_phonon_energy_meV": 25, "coupling_weighted_root_mean_square_phonon_energy_meV": 32, "lambda_times_mean_square_phonon_energy_meV2": 1300, "phonon_energy_below_which_half_of_lambda_lies_meV": 22, "highest_phonon_energy_meV": 73}, "ground_state": {"method": "r²SCAN", "program": "dft", "energy_above_hull_meV_per_atom": 59, "magnetic_order": "none"}, "notes_on_the_results": {"notes": ["The anisotropic transition temperature is from equations that let the gap vary over the Fermi surface, and follow the density of states away from the Fermi level. At a quarter of that temperature, the middle 90% of the states at the Fermi level have gaps of 2.97 to 4.78 meV, a spread of 46% of their mean.", "With an eighth of the points on the mesh for the Fermi surface, λ comes out 3% higher, and the transition 0.5 K higher. The full mesh's density of states is within 3% of the converged one. The phonons' own mesh wasn't refined. The phonons were calculated directly at none of the wavevectors that would double the primitive cell, so an instability there could be missed. Correcting the interpolated phonons on a finer mesh of k-points moves λ by 16%, so it is rougher than usual."]}, "run_times": {"this_property": ["r²SCAN single point, 2 runs (8 atoms): 4 s (108 k-points) and 6 s (1,372 k-points) on 4 vCPUs (AMD EPYC).", "r²SCAN relaxation (8 atoms, 500 k-points, 2 steps): 5 s on 4 vCPUs (AMD EPYC).", "r²SCAN DFPT electron–phonon coupling with its ground state, Boltzmann resistivity and Eliashberg equations (8 atoms, 9×9×9 k-mesh, 3×3×3 q-mesh, 20×20×20 fine k- and q-mesh): 47 min on 16 vCPUs (AMD EPYC).", "Together these used 13 vCPU-hours."]}}